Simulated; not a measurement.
{"formula": "Na5Ti2S6", "space_group": "C2/c", "property": "Bader charges", "method": {"name": "r²SCAN, with Bader's analysis of the density", "program": "our DFT code", "known_error": "In our tests on over 100 crystals, our DFT code's and VASP's mean charges of an element differed by 0.01 e in the median, and by about 0.3 e at most, in perchlorates, where our DFT code's match a calculation with all the electrons."}, "notes": ["Sites are numbered by element in the order of the structure's list, and are given only where an element's atoms differ by 0.05 e or more.", "A Bader charge is not an oxidation state: in a salt it's usually smaller, and in an alloy it also counts how the atoms share the space.", "Our own script averages the atoms' charges, and gives any maximum of the density on a bond between two like atoms of a non-metal or metalloid to those atoms.", "The remaining notes are on the crystal's structure and ground state.", "r²SCAN can choose the wrong magnetic order, or give one to a crystal that really has none."], "caution": "The crystal's structure or ground state is in some doubt; see the notes after the results.", "structure": {"cell": {"a": 12.045, "b": 6.948, "c": 15.277, "beta": 99.77}, "sites": [["Na", "4e", 0, 0.1621, 0.25], ["Na", "8f", 0.0754, 0.2552, 0.0153], ["Na", "8f", 0.1529, 0.3792, 0.7276], ["Ti", "8f", 0.2227, 0.3777, 0.423], ["S", "8f", 0.0467, 0.4806, 0.3726], ["S", "8f", 0.1502, 0.0091, 0.6567], ["S", "8f", 0.2236, 0.0401, 0.4276]], "relaxed_in": "r²SCAN", "starting_structure": "a calculated one from the Alexandria database"}, "values": {"mean_charges_e": {"Na": 0.87, "Ti": 1.7, "S": -1.29}, "charges_of_unlike_sites_e": {"S1": -1.31, "S2": -1.32, "S3": -1.25}, "mean_basin_volumes_Å3": {"Na": 10.4, "Ti": 10.7, "S": 40.2}}, "ground_state": {"method": "r²SCAN", "program": "our DFT code", "energy_above_hull_meV_per_atom": 34, "magnetic_order": "ferromagnetic", "kind_of_order_is_decided_in_this_method": false}, "notes_on_the_results": {"notes": ["The remaining notes are on the crystal's structure and ground state.", "The magnetic order is undecided, since the lowest states are too close to rank with confidence.", "The gap depends on the order: in r²SCAN and on the same k-points, another state, with opposed spins and no net moment, has a gap that is 0.11 eV wider.", "Without a U, the gap in r²SCAN of a compound with moments on an open d shell can be several times too narrow."]}, "run_times": {"this_property": ["Our DFT code, r²SCAN single point with Bader charges (26 atoms, 72 k-points, spin-polarised): 86 s on 16 vCPUs (Intel Xeon)."]}}